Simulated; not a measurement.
{"formula": "Mg2AlVO6", "space_group": "R3", "property": "infrared spectrum", "method": {"name": "r²SCAN, from the harmonic vibrations at Γ and the Born charges", "program": "dft", "known_error": "In our tests of r²SCAN on 200 measured infrared and Raman lines of 41 crystals, half of the frequencies were within 1.6% and nine in ten within 7%, soft ones worst, but no intensity was compared with a measurement."}, "notes": ["By symmetry, the optical modes are 9A + 9E, seen in both Raman and infrared spectra.", "Only a few kinds of bond are examined in naming a mode's motion, so it may also stretch others.", "The lines are at their harmonic, transverse frequencies. Stability away from Γ wasn't calculated. Intensities are areas, averaged over directions and for a mole of the formula as it's written. A relative one has the largest as 100. Brackets give the direction of the field that is absorbed. Only the main shares of the kinetic energy are given.", "The remaining notes are on the crystal's structure and ground state.", "In our tests on thirteen oxides of pentavalent V, the gap in r²SCAN was from 13% narrower than the measured one to 30% wider, and more often wider."], "values": {"infrared_active_lines": 18, "strongest_line_cm-1": 446, "its_intensity_km_per_mol": 3143, "total_intensity_km_per_mol": 11700, "highest_polar_longitudinal_frequency_cm-1": 832, "lines": [{"frequency_cm-1": 245, "symmetry": "E (⊥ c)", "relative_intensity": 36, "raman_active": true, "kinetic_energy": "O 75%"}, {"frequency_cm-1": 252, "symmetry": "A (∥ c)", "relative_intensity": 2, "raman_active": true, "kinetic_energy": "Mg 71%"}, {"frequency_cm-1": 267, "symmetry": "A (∥ c)", "relative_intensity": 64, "raman_active": true, "kinetic_energy": "O 52%, Al 26%", "motion": "stretches Al–O"}, {"frequency_cm-1": 281, "symmetry": "E (⊥ c)", "relative_intensity": 8, "raman_active": true, "kinetic_energy": "O 49%, V 32%"}, {"frequency_cm-1": 327, "symmetry": "A (∥ c)", "relative_intensity": 0, "raman_active": true, "kinetic_energy": "Mg 61%, Al 26%"}, {"frequency_cm-1": 337, "symmetry": "E (⊥ c)", "relative_intensity": 5, "raman_active": true, "kinetic_energy": "O 49%, Mg 47%"}, {"frequency_cm-1": 347, "symmetry": "E (⊥ c)", "relative_intensity": 14, "raman_active": true, "kinetic_energy": "O 45%, Mg 30%, Al 22%"}, {"frequency_cm-1": 392, "symmetry": "E (⊥ c)", "relative_intensity": 25, "raman_active": true, "kinetic_energy": "O 37%, Mg 35%, Al 21%"}, {"frequency_cm-1": 403, "symmetry": "A (∥ c)", "relative_intensity": 15, "raman_active": true, "kinetic_energy": "O 93%"}, {"frequency_cm-1": 446, "symmetry": "E (⊥ c)", "relative_intensity": 100, "raman_active": true, "kinetic_energy": "O 60%, Mg 33%"}, {"frequency_cm-1": 462, "symmetry": "A (∥ c)", "relative_intensity": 0, "raman_active": true, "kinetic_energy": "V 39%, Mg 23%, Al 19%"}, {"frequency_cm-1": 470, "symmetry": "A (∥ c)", "relative_intensity": 5, "raman_active": true, "kinetic_energy": "O 87%"}, {"frequency_cm-1": 513, "symmetry": "E (⊥ c)", "relative_intensity": 21, "raman_active": true, "kinetic_energy": "O 90%"}, {"frequency_cm-1": 562, "symmetry": "A (∥ c)", "relative_intensity": 5, "raman_active": true, "kinetic_energy": "O 97%"}, {"frequency_cm-1": 625, "symmetry": "A (∥ c)", "relative_intensity": 22, "raman_active": true, "kinetic_energy": "O 94%", "motion": "stretches V–O and Al–O"}, {"frequency_cm-1": 642, "symmetry": "E (⊥ c)", "relative_intensity": 38, "raman_active": true, "kinetic_energy": "O 62%, V 19%, Al 18%", "motion": "stretches V–O"}, {"frequency_cm-1": 673, "symmetry": "E (⊥ c)", "relative_intensity": 11, "raman_active": true, "kinetic_energy": "O 89%", "motion": "stretches Al–O"}, {"frequency_cm-1": 803, "symmetry": "A (∥ c)", "relative_intensity": 0, "raman_active": true, "kinetic_energy": "O 95%", "motion": "stretches V–O and Al–O"}]}, "structure": {"cell": {"a": 4.979, "c": 13.22}, "sites": [["Mg", "3a", 0, 0, 0], ["Mg", "3a", 0, 0, 0.4904], ["Al", "3a", 0, 0, 0.7127], ["V", "3a", 0, 0, 0.2098], ["O", "9b", 0.0509, 0.7027, 0.7738], ["O", "9b", 0.0534, 0.3372, 0.2735]], "relaxed_in": "r²SCAN", "starting_structure": "a calculated one from the Alexandria database"}, "ground_state": {"method": "r²SCAN", "program": "dft", "energy_above_hull_meV_per_atom": 113, "magnetic_order": "none"}, "notes_on_the_results": {"notes": ["The Born charges, as means over directions and each element's atoms, are 2.12 for Mg, 3.92 for Al, 5.57 for V and −2.29 for O. A line's dipole needn't follow from the mean Born charges, since their principal values run from 1.46 to 2.55 for Mg and from −4.13 to −1.31 for O."]}, "run_times": {"this_property": ["r²SCAN DFPT Γ-point phonons, permittivity and Born charges with their ground state (10 atoms, 196 k-points, further k-points of its own for the field's response): 24 s on 16 vCPUs (Intel Xeon)."]}}